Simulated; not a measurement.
{"subject": "A step of wet etching: the Si–N bond of Si(NH₂)₂(OH)–N(SiH₃)₂, attacked in water by OH⁻, with 3 further water molecules", "context": "The cluster is a free molecule that stands for one site of silicon nitride, with no lattice to hold it. The etchant is met in TMAH, KOH and ammonia baths. Clusters and etchants are crossed systematically, so this needn't be a workable etch, and one step's rate isn't a film's etch rate.", "cluster_smiles": "N[Si:1](N)(O)[N:2]([SiH3])[SiH3]", "etchant_smiles": "[OH-:3]", "numbered_atoms": "1 is the centre, 2 leaves it, and 3 or an atom like it attacks. Protons on N, O, S and halogens are free to move, so the names are of the starting forms.", "total_charge": -1, "method": {"search": "A learned potential (OrbMol-v2), with a correction for the solvent that we fitted to DFT, searched at random for the complexes, intermediates and saddles, with protons passing directly or by way of the other molecules. It kept only paths on which the named etchant breaks the named bond, though a water may bind the centre too, and which leave the cluster's other bonds whole. So an attack by another of the molecules, on another bond or on a capping group may be faster. Most of that search ran on a quicker network that we taught to copy the potential, which then refined the lowest. All structures are closed shells, so no path by way of radicals, or of the solid's own electrons and holes, was searched.", "structures_and_vibrations": "B3LYP-D4 in PySCF, in a C-PCM continuum of water with SMD's radii (but at least 2 Å for metals), then converged the lowest candidates, followed each saddle downhill to both its ends by relaxations in short steps, and gave the vibrations, by differences of its forces. Its basis is def2-SVP on H to F, and def2-TZVP on heavier atoms without the main groups' f functions, with diffuse functions on N, chalcogens and halogens. Every structure, vibration and energy here is from DFT or beyond. ", "energies": "Final energies are single points by PySCF, in the def2-TZVPD basis with density fitting, in SMD's continuum of water at 25 °C, with SMD18's radii for Br and I and at least 2 Å for each metal. Elements past Kr have def2's scalar-relativistic core potentials, and there is no other relativity, no spin–orbit coupling and no counterpoise correction. The second continuum is C-PCM, with 1.2 times the van der Waals radii (1.32 Å for H, and at least 2.4 Å for metals) and no surface tensions. The values in a vacuum are on the same structures. There most ions with two or more negative charges don't bind their last electrons, which only the basis holds in. CCSD(T) is a composite estimate of its basis limit in a vacuum, with ωB97M-V's solvation energy added: Hartree–Fock in quadruple zeta, MP2's correlation extrapolated from triple and quadruple zeta (both by PySCF), and Psi4's DLPNO-CCSD(T) less its local MP2 in triple zeta, with its normal cut-offs, but for a tight one on pairs and looser ones on triples. The bases are jun-cc-pV(n+d)Z for H, B to F and Al to Cl, cc-pwCVnZ for the d block, and aug-cc-pwCVnZ less its highest diffuse shell for the heavier p block, with core potentials from Cu on. The d block's outer cores and the heavier p block's d shells are correlated, and other cores are frozen. On 14 small reactions of ours, the local approximation was 0.014 eV (0.6% of their mean size) from canonical CCSD(T) on average, and at most 0.04 eV (3%), and bound every complex a little too weakly.", "charges_and_bond_orders": "Charges, Wiberg's bond orders (both in intrinsic atomic orbitals) and frontier levels are ωB97M-V's in SMD. Atoms are numbered by their lines in that point's own structure, and angles are in degrees.", "free_energies": "A free energy adds to each method's energy the zero-point and thermal terms of a rigid rotor and harmonic oscillator, with Grimme's free-rotor entropy for soft modes, at 1 mol/L. Each state is the lowest arrangement that was found for it, with no symmetry number or entropy of conformers, so values are for one bond. Changes of conformer and of hydrogen bonds, the moves of protons away from an intermediate's centre or within the reactants' and products' complexes, and a metal's uptake of water are all taken to be fast.", "barriers_and_rates": "The barrier is the largest rise in free energy along the path, from the separate reactants, their complex, or any intermediate that is reached before that rise's top. B3LYP-D4, with estimated thermal terms, judges which minima off the path are so reached. But where such a minimum seemed deep enough to raise the barrier, and its way in lay within about 30 kJ/mol of that top, ωB97M-V at 25 °C settles it for all methods. Every method's barrier is along the path that is lowest by ωB97M-V, which needn't be its own lowest. Rates are Eyring's, with no tunnelling or recrossing. The continuum is that of pure water at 25 °C at every temperature, which is a rough stand-in for a hot or concentrated bath, and its own entropy is counted in the energy. Bringing molecules together costs a gas's entropy here, so a barrier from the separate reactants probably grows too fast with temperature, by roughly 15 kJ/mol in 100 K, and these rates give no reliable activation energy."}, "known_errors": "These calculations missed their check against measurements, in every method. On 31 measured rates of molecules in water, ωB97M-V's barriers are 13 kJ/mol (17%) off on average, which is over a hundredfold in rate. It orders 49 of 53 clearly different pairs of molecules' rates rightly, but its differences are about as far off as the measured ones are large. Against 19 etch rates of Si, Ge and their compounds, each taken as one site's barrier, it's 27 kJ/mol (30%) off, and orders only 16 of 21 clear pairs rightly, so it doesn't predict selectivities. Its 22 activation energies are 30 kJ/mol (51%) too low on average. No molecule tested an oxidation, fluoride's attack on Si, or any bond of Si or Ge but Si–O, and nothing tested HfO₂, ZrO₂, a low-k film or any III–V compound but AlN. For Si–N bonds, ωB97M-V's barriers are 38 kJ/mol (40%) too low on average against six etch rates of silicon nitride, and they wrongly make it faster than silica in dilute HF. Water's own path also runs in such a bath, so a barrier above water's doesn't mean that this etchant slows the step. In our own tests, three new searches in place of the one, with an earlier and less thorough way of following them up, moved 102 barriers by 4 kJ/mol (6%) on average, 13 of them by over 10, and by at most 26. Converging and vibrating the structures again in a triple-zeta basis on every atom moved 21 smaller cases' barriers by 1.2 kJ/mol (1.4%) on average, and by at most 4. The forces leave out the grid's response. Adding it, on a finer grid, moved 34 structures' free energies by 0.3 kJ/mol on average (0.4% of a typical barrier), and by at most 3.", "separate_reactants": {"about": "The zero of every level is the cluster alone at 1 mol/L, and the etchant together with its waters at 1 mol/L, each in the continuum.", "cluster": {"centre": "Si2", "centre's_charge": 1.79, "centre's_neighbours": [{"atoms": "Si2–N5", "group": "N(Si)(Si), which leaves", "length_ang": 1.739, "bond_order": 0.7, "charge": -1.34, "hydrogen_bonds_accepted": 0}, {"atoms": "Si2–N1", "group": "NH₂", "length_ang": 1.707, "bond_order": 0.82, "charge": -1.05, "hydrogen_bonds_accepted": 0, "angle_from_the_leaving_atom": 119}, {"atoms": "Si2–N3", "group": "NH₂", "length_ang": 1.704, "bond_order": 0.83, "charge": -1.05, "hydrogen_bonds_accepted": 0, "angle_from_the_leaving_atom": 107}, {"atoms": "Si2–O4", "group": "OH", "length_ang": 1.661, "bond_order": 0.71, "charge": -0.91, "hydrogen_bonds_accepted": 0, "angle_from_the_leaving_atom": 101}], "highest_filled_eV": -9.498, "lowest_empty_eV": 0.801}, "etchant_with_its_waters": {"molecules": "OH⁻ + 3 H₂O", "highest_filled_eV": -9.85}}, "mechanism": "associative: the centre takes a new group, and the bond breaks afterwards", "lowest_path_found": [{"point": "the reactants' complex", "molecules": "Si₃H₁₀N₃O⁻ + 4 H₂O", "free_energy_at_25_C_kJ_per_mol": {"ωB97M-V": -7.7, "PBE0-D3(BJ)": -10.3, "r²SCAN-D4": -11.7, "LC-ωPBE-D3(BJ)": -5.1, "CCSD(T)": -9.3, "ωB97M-V in C-PCM": -3.0}, "energy_without_thermal_terms_by_ωB97M-V_kJ_per_mol": -78.5, "centre": "Si2", "centre's_charge": 1.74, "centre's_neighbours": [{"atoms": "Si2–N5", "group": "N(Si)(Si), which leaves", "length_ang": 1.761, "bond_order": 0.67, "charge": -1.33, "hydrogen_bonds_accepted": 0}, {"atoms": "Si2–N1", "group": "NH₂", "length_ang": 1.723, "bond_order": 0.79, "charge": -1.05, "hydrogen_bonds_accepted": 0, "angle_from_the_leaving_atom": 104}, {"atoms": "Si2–N3", "group": "NH₂", "length_ang": 1.745, "bond_order": 0.73, "charge": -1.02, "hydrogen_bonds_accepted": 1, "angle_from_the_leaving_atom": 114}, {"atoms": "Si2–O4", "group": "O", "length_ang": 1.604, "bond_order": 0.9, "charge": -1.02, "hydrogen_bonds_accepted": 3, "angle_from_the_leaving_atom": 108}]}, {"point": "saddle 1", "what": "Between the two ends of its descents, Si2–O8 forms.", "unstable_mode_per_cm": "153i", "that_mode_mostly_changes": ["Si2–O8"], "free_energy_at_25_C_kJ_per_mol": {"ωB97M-V": 50.9, "PBE0-D3(BJ)": 54.4, "r²SCAN-D4": 48.5, "LC-ωPBE-D3(BJ)": 57.4, "CCSD(T)": 55.2, "ωB97M-V in C-PCM": 50.6}, "energy_without_thermal_terms_by_ωB97M-V_kJ_per_mol": -21.7, "centre": "Si2", "centre's_charge": 1.75, "centre's_neighbours": [{"atoms": "Si2–N5", "group": "N(Si)(Si), which leaves", "length_ang": 1.779, "bond_order": 0.66, "charge": -1.33, "hydrogen_bonds_accepted": 0}, {"atoms": "Si2–N1", "group": "NH₂", "length_ang": 1.738, "bond_order": 0.75, "charge": -1.0, "hydrogen_bonds_accepted": 1, "angle_from_the_leaving_atom": 102}, {"atoms": "Si2–N3", "group": "NH₂", "length_ang": 1.721, "bond_order": 0.8, "charge": -1.03, "hydrogen_bonds_accepted": 0, "angle_from_the_leaving_atom": 101}, {"atoms": "Si2–O4", "group": "OH", "length_ang": 1.67, "bond_order": 0.7, "charge": -0.91, "hydrogen_bonds_accepted": 0, "angle_from_the_leaving_atom": 98}, {"atoms": "Si2–O8", "group": "OH", "length_ang": 2.458, "bond_order": 0.18, "charge": -0.91, "hydrogen_bonds_accepted": 2, "angle_from_the_leaving_atom": 175}], "other_imaginary_modes_counted_as_real_per_cm": ["55i"]}, {"point": "intermediate 1", "what": "an adduct", "molecules": "Si₃H₁₂N₃O₂⁻ + 3 H₂O", "free_energy_at_25_C_kJ_per_mol": {"ωB97M-V": 23.6, "PBE0-D3(BJ)": 26.8, "r²SCAN-D4": 21.3, "LC-ωPBE-D3(BJ)": 30.4, "CCSD(T)": 24.4, "ωB97M-V in C-PCM": 23.0}, "energy_without_thermal_terms_by_ωB97M-V_kJ_per_mol": -65.4, "centre": "Si2", "centre's_charge": 1.74, "centre's_neighbours": [{"atoms": "Si2–N5", "group": "N(Si)(Si), which leaves", "length_ang": 1.787, "bond_order": 0.65, "charge": -1.32, "hydrogen_bonds_accepted": 0}, {"atoms": "Si2–N1", "group": "NH₂", "length_ang": 1.772, "bond_order": 0.72, "charge": -1.0, "hydrogen_bonds_accepted": 1, "angle_from_the_leaving_atom": 120}, {"atoms": "Si2–N3", "group": "NH₂", "length_ang": 1.776, "bond_order": 0.7, "charge": -0.98, "hydrogen_bonds_accepted": 1, "angle_from_the_leaving_atom": 119}, {"atoms": "Si2–O4", "group": "OH", "length_ang": 1.818, "bond_order": 0.5, "charge": -0.89, "hydrogen_bonds_accepted": 1, "angle_from_the_leaving_atom": 92}, {"atoms": "Si2–O8", "group": "OH", "length_ang": 1.787, "bond_order": 0.53, "charge": -0.94, "hydrogen_bonds_accepted": 0, "angle_from_the_leaving_atom": 89}]}, {"point": "saddle 2", "what": "Between the two ends of its descents, Si2–N5 breaks.", "unstable_mode_per_cm": "167i", "that_mode_mostly_changes": ["Si2–N5"], "free_energy_at_25_C_kJ_per_mol": {"ωB97M-V": 49.2, "PBE0-D3(BJ)": 50.0, "r²SCAN-D4": 44.7, "LC-ωPBE-D3(BJ)": 56.8, "CCSD(T)": 52.3, "ωB97M-V in C-PCM": 56.2}, "energy_without_thermal_terms_by_ωB97M-V_kJ_per_mol": -29.1, "centre": "Si2", "centre's_charge": 1.78, "centre's_neighbours": [{"atoms": "Si2–N5", "group": "N(Si)(Si), which leaves", "length_ang": 2.452, "bond_order": 0.23, "charge": -1.35, "hydrogen_bonds_accepted": 1}, {"atoms": "Si2–N1", "group": "NH₂", "length_ang": 1.736, "bond_order": 0.76, "charge": -0.99, "hydrogen_bonds_accepted": 1, "angle_from_the_leaving_atom": 83}, {"atoms": "Si2–N3", "group": "NH₂", "length_ang": 1.741, "bond_order": 0.74, "charge": -1.0, "hydrogen_bonds_accepted": 1, "angle_from_the_leaving_atom": 85}, {"atoms": "Si2–O4", "group": "OH", "length_ang": 1.705, "bond_order": 0.65, "charge": -0.95, "hydrogen_bonds_accepted": 0, "angle_from_the_leaving_atom": 176}, {"atoms": "Si2–O8", "group": "OH", "length_ang": 1.67, "bond_order": 0.71, "charge": -0.9, "hydrogen_bonds_accepted": 0, "angle_from_the_leaving_atom": 83}]}, {"point": "the products' complex", "molecules": "SiH₅N₂O₂⁻ + Si₂H₇N + 3 H₂O", "free_energy_at_25_C_kJ_per_mol": {"ωB97M-V": -23.7, "PBE0-D3(BJ)": -23.7, "r²SCAN-D4": -30.6, "LC-ωPBE-D3(BJ)": -17.8, "CCSD(T)": -22.9, "ωB97M-V in C-PCM": -21.4}, "energy_without_thermal_terms_by_ωB97M-V_kJ_per_mol": -89.9, "centre": "Si2", "centre's_charge": 1.79, "centre's_neighbours": [{"atoms": "Si2–N5", "group": "NH(Si)(Si), which leaves", "length_ang": 3.593, "bond_order": 0, "charge": -1.2, "hydrogen_bonds_accepted": 0}, {"atoms": "Si2–N1", "group": "NH₂", "length_ang": 1.741, "bond_order": 0.74, "charge": -1.03, "hydrogen_bonds_accepted": 1}, {"atoms": "Si2–N3", "group": "NH₂", "length_ang": 1.722, "bond_order": 0.78, "charge": -1.06, "hydrogen_bonds_accepted": 0}, {"atoms": "Si2–O4", "group": "OH", "length_ang": 1.679, "bond_order": 0.69, "charge": -0.92, "hydrogen_bonds_accepted": 0}, {"atoms": "Si2–O8", "group": "O", "length_ang": 1.601, "bond_order": 0.91, "charge": -1.06, "hydrogen_bonds_accepted": 3}]}], "barrier": {"at_25_C_kJ_per_mol": {"ωB97M-V": 58.7, "PBE0-D3(BJ)": 64.7, "r²SCAN-D4": 60.3, "LC-ωPBE-D3(BJ)": 62.5, "CCSD(T)": 64.5, "ωB97M-V in C-PCM": 59.2}, "range_over_the_methods_kJ_per_mol": 6.0, "that_range_as_percent_of_ωB97M-V's_barrier": 10, "by_ωB97M-V_it_runs": "from the reactants' complex to saddle 1", "its_parts_by_ωB97M-V_kJ_per_mol": {"energy_in_a_vacuum": 38.6, "the_continuum": 18.2, "zero_point_energy": -2.8, "thermal_enthalpy": -3.3, "minus_T_times_entropy": 8.0}, "the_same_rise_by_the_structures'_B3LYP-D4_kJ_per_mol": 71.3}, "rates": [{"celsius": 25, "barrier_by_ωB97M-V_kJ_per_mol": 58.7, "log10_of_the_rate_per_second_with_1_mol_per_L_of_etchant": {"ωB97M-V": 2.5, "PBE0-D3(BJ)": 1.5, "r²SCAN-D4": 2.2, "LC-ωPBE-D3(BJ)": 1.8, "CCSD(T)": 1.5, "ωB97M-V in C-PCM": 2.4}, "log10_of_the_dilute_rate_constant_from_the_separate_reactants_by_ωB97M-V_L_per_mol_s": 3.9}, {"celsius": 80, "barrier_by_ωB97M-V_kJ_per_mol": 62.4, "log10_of_the_rate_per_second_with_1_mol_per_L_of_etchant": {"ωB97M-V": 3.6, "PBE0-D3(BJ)": 3.1, "r²SCAN-D4": 3.8, "LC-ωPBE-D3(BJ)": 2.7, "CCSD(T)": 3.0, "ωB97M-V in C-PCM": 2.8}}], "another_path": {"mechanism": "associative: the centre takes a new group, and the bond breaks afterwards", "points": ["the reactants' complex", "saddle 1", "intermediate 1", {"point": "saddle 3", "what": "Between the two ends of its descents, H15 moves from O10 to N3.", "unstable_mode_per_cm": "833i", "that_mode_mostly_changes": ["O10–H15", "N3–H15"], "free_energy_at_25_C_kJ_per_mol": {"ωB97M-V": 41.6, "PBE0-D3(BJ)": 37.8, "r²SCAN-D4": 30.2, "LC-ωPBE-D3(BJ)": 43.4, "CCSD(T)": 44.8, "ωB97M-V in C-PCM": 42.1}, "energy_without_thermal_terms_by_ωB97M-V_kJ_per_mol": -41.0, "centre": "Si2", "centre's_charge": 1.75, "centre's_neighbours": [{"atoms": "Si2–N5", "group": "N(Si)(Si), which leaves", "length_ang": 1.773, "bond_order": 0.68, "charge": -1.32, "hydrogen_bonds_accepted": 0}, {"atoms": "Si2–N1", "group": "NH₂", "length_ang": 1.757, "bond_order": 0.76, "charge": -1.0, "hydrogen_bonds_accepted": 1, "angle_from_the_leaving_atom": 124}, {"atoms": "Si2–N3", "group": "NH₃", "length_ang": 1.838, "bond_order": 0.58, "charge": -0.86, "hydrogen_bonds_accepted": 0, "angle_from_the_leaving_atom": 114}, {"atoms": "Si2–O4", "group": "OH", "length_ang": 1.797, "bond_order": 0.52, "charge": -0.9, "hydrogen_bonds_accepted": 1, "angle_from_the_leaving_atom": 93}, {"atoms": "Si2–O8", "group": "OH", "length_ang": 1.773, "bond_order": 0.55, "charge": -0.94, "hydrogen_bonds_accepted": 0, "angle_from_the_leaving_atom": 90}], "other_changing_bonds": [{"atoms": "N3–H15", "length_ang": 1.225, "bond_order": 0.51}, {"atoms": "O10–H15", "length_ang": 1.303, "bond_order": 0.36}]}, {"point": "intermediate 2", "what": "an adduct", "molecules": "Si₃H₁₃N₃O₂ + OH⁻ + 2 H₂O", "free_energy_at_25_C_kJ_per_mol": {"ωB97M-V": 9.6, "PBE0-D3(BJ)": 12.8, "r²SCAN-D4": 2.2, "LC-ωPBE-D3(BJ)": 15.2, "CCSD(T)": 13.8, "ωB97M-V in C-PCM": 13.7}, "energy_without_thermal_terms_by_ωB97M-V_kJ_per_mol": -70.3, "centre": "Si2", "centre's_charge": 1.76, "centre's_neighbours": [{"atoms": "Si2–N5", "group": "N(Si)(Si), which leaves", "length_ang": 1.809, "bond_order": 0.61, "charge": -1.33, "hydrogen_bonds_accepted": 0}, {"atoms": "Si2–N1", "group": "NH₂", "length_ang": 1.745, "bond_order": 0.75, "charge": -1.02, "hydrogen_bonds_accepted": 1, "angle_from_the_leaving_atom": 98}, {"atoms": "Si2–N3", "group": "NH₃", "length_ang": 2.219, "bond_order": 0.3, "charge": -0.77, "hydrogen_bonds_accepted": 0, "angle_from_the_leaving_atom": 179}, {"atoms": "Si2–O4", "group": "OH", "length_ang": 1.681, "bond_order": 0.69, "charge": -0.9, "hydrogen_bonds_accepted": 0, "angle_from_the_leaving_atom": 94}, {"atoms": "Si2–O8", "group": "OH", "length_ang": 1.65, "bond_order": 0.75, "charge": -0.95, "hydrogen_bonds_accepted": 0, "angle_from_the_leaving_atom": 95}]}, {"point": "saddle 4", "what": "Between the two ends of its descents, H27 moves from O8 to O10.", "unstable_mode_per_cm": "600i", "that_mode_mostly_changes": ["O10–H27", "O8–H27"], "free_energy_at_25_C_kJ_per_mol": {"ωB97M-V": 11.1, "PBE0-D3(BJ)": 12.1, "r²SCAN-D4": 0.1, "LC-ωPBE-D3(BJ)": 15.5, "CCSD(T)": 15.5, "ωB97M-V in C-PCM": 10.8}, "energy_without_thermal_terms_by_ωB97M-V_kJ_per_mol": -60.6, "centre": "Si2", "centre's_charge": 1.75, "centre's_neighbours": [{"atoms": "Si2–N5", "group": "N(Si)(Si), which leaves", "length_ang": 1.841, "bond_order": 0.58, "charge": -1.33, "hydrogen_bonds_accepted": 0}, {"atoms": "Si2–N1", "group": "NH₂", "length_ang": 1.731, "bond_order": 0.79, "charge": -1.04, "hydrogen_bonds_accepted": 0, "angle_from_the_leaving_atom": 95}, {"atoms": "Si2–N3", "group": "NH₃", "length_ang": 2.12, "bond_order": 0.34, "charge": -0.76, "hydrogen_bonds_accepted": 0, "angle_from_the_leaving_atom": 177}, {"atoms": "Si2–O4", "group": "OH", "length_ang": 1.699, "bond_order": 0.67, "charge": -0.93, "hydrogen_bonds_accepted": 0, "angle_from_the_leaving_atom": 96}, {"atoms": "Si2–O8", "group": "OH", "length_ang": 1.646, "bond_order": 0.74, "charge": -0.97, "hydrogen_bonds_accepted": 1, "angle_from_the_leaving_atom": 95}], "other_changing_bonds": [{"atoms": "O8–H27", "length_ang": 1.151, "bond_order": 0.48}, {"atoms": "O10–H27", "length_ang": 1.282, "bond_order": 0.37}]}, {"point": "intermediate 3", "what": "an adduct", "molecules": "Si₃H₁₂N₃O₂⁻ + 3 H₂O", "free_energy_at_25_C_kJ_per_mol": {"ωB97M-V": 1.2, "PBE0-D3(BJ)": 0.7, "r²SCAN-D4": -6.3, "LC-ωPBE-D3(BJ)": 5.1, "CCSD(T)": 4.1, "ωB97M-V in C-PCM": 4.4}, "energy_without_thermal_terms_by_ωB97M-V_kJ_per_mol": -76.4, "centre": "Si2", "centre's_charge": 1.74, "centre's_neighbours": [{"atoms": "Si2–N5", "group": "N(Si)(Si), which leaves", "length_ang": 1.841, "bond_order": 0.57, "charge": -1.33, "hydrogen_bonds_accepted": 0}, {"atoms": "Si2–N1", "group": "NH₂", "length_ang": 1.76, "bond_order": 0.73, "charge": -1.0, "hydrogen_bonds_accepted": 1, "angle_from_the_leaving_atom": 96}, {"atoms": "Si2–N3", "group": "NH₃", "length_ang": 2.153, "bond_order": 0.31, "charge": -0.76, "hydrogen_bonds_accepted": 0, "angle_from_the_leaving_atom": 178}, {"atoms": "Si2–O4", "group": "OH", "length_ang": 1.701, "bond_order": 0.67, "charge": -0.93, "hydrogen_bonds_accepted": 0, "angle_from_the_leaving_atom": 97}, {"atoms": "Si2–O8", "group": "O", "length_ang": 1.619, "bond_order": 0.83, "charge": -1.04, "hydrogen_bonds_accepted": 2, "angle_from_the_leaving_atom": 95}], "imaginary_modes_counted_as_real_per_cm": ["26i"]}, {"point": "saddle 5", "what": "Between the two ends of its descents, Si2–N5 breaks.", "unstable_mode_per_cm": "74i", "that_mode_mostly_changes": ["Si2–N5"], "free_energy_at_25_C_kJ_per_mol": {"ωB97M-V": 54.0, "PBE0-D3(BJ)": 54.1, "r²SCAN-D4": 40.5, "LC-ωPBE-D3(BJ)": 63.6, "CCSD(T)": 59.1, "ωB97M-V in C-PCM": 58.3}, "energy_without_thermal_terms_by_ωB97M-V_kJ_per_mol": -26.8, "centre": "Si2", "centre's_charge": 1.78, "centre's_neighbours": [{"atoms": "Si2–N5", "group": "N(Si)(Si), which leaves", "length_ang": 2.688, "bond_order": 0.14, "charge": -1.36, "hydrogen_bonds_accepted": 1}, {"atoms": "Si2–N1", "group": "NH₂", "length_ang": 1.714, "bond_order": 0.81, "charge": -1.04, "hydrogen_bonds_accepted": 0, "angle_from_the_leaving_atom": 81}, {"atoms": "Si2–N3", "group": "NH₃", "length_ang": 1.921, "bond_order": 0.46, "charge": -0.77, "hydrogen_bonds_accepted": 0, "angle_from_the_leaving_atom": 171}, {"atoms": "Si2–O4", "group": "OH", "length_ang": 1.654, "bond_order": 0.73, "charge": -0.93, "hydrogen_bonds_accepted": 0, "angle_from_the_leaving_atom": 83}, {"atoms": "Si2–O8", "group": "O", "length_ang": 1.584, "bond_order": 0.96, "charge": -1.06, "hydrogen_bonds_accepted": 2, "angle_from_the_leaving_atom": 88}]}, "the products' complex"], "barrier_at_25_C_kJ_per_mol": {"ωB97M-V": 61.8, "PBE0-D3(BJ)": 64.7, "r²SCAN-D4": 60.3, "LC-ωPBE-D3(BJ)": 68.7, "CCSD(T)": 68.4, "ωB97M-V in C-PCM": 61.3}}, "other_minima": [{"point": "intermediate 4", "what": "an adduct", "molecules": "Si₃H₁₂N₃O₂⁻ + 3 H₂O", "free_energy_at_25_C_kJ_per_mol": {"ωB97M-V": 10.0, "PBE0-D3(BJ)": 9.8, "r²SCAN-D4": -0.5, "LC-ωPBE-D3(BJ)": 12.2, "CCSD(T)": 13.0, "ωB97M-V in C-PCM": 28.4}, "energy_without_thermal_terms_by_ωB97M-V_kJ_per_mol": -73.7, "centre": "Si2", "centre's_charge": 1.73, "centre's_neighbours": [{"atoms": "Si2–N5", "group": "N(Si)(Si), which leaves", "length_ang": 1.788, "bond_order": 0.61, "charge": -1.34, "hydrogen_bonds_accepted": 0}, {"atoms": "Si2–N1", "group": "NH₃", "length_ang": 2.108, "bond_order": 0.33, "charge": -0.76, "hydrogen_bonds_accepted": 0, "angle_from_the_leaving_atom": 88}, {"atoms": "Si2–N3", "group": "NH₃", "length_ang": 2.076, "bond_order": 0.35, "charge": -0.76, "hydrogen_bonds_accepted": 0, "angle_from_the_leaving_atom": 89}, {"atoms": "Si2–O4", "group": "O", "length_ang": 1.602, "bond_order": 0.94, "charge": -1.15, "hydrogen_bonds_accepted": 1, "angle_from_the_leaving_atom": 116}, {"atoms": "Si2–O9", "group": "O", "length_ang": 1.609, "bond_order": 0.89, "charge": -1.09, "hydrogen_bonds_accepted": 2, "angle_from_the_leaving_atom": 116}]}], "ways_into_side_wells": [{"from": "intermediate 2", "to": "an adduct", "point": "saddle 6", "what": "Between the two ends of its descents, H15 moves from O10 to N3 and H16 moves from O4 to O11.", "unstable_mode_per_cm": "980i", "that_mode_mostly_changes": ["N3–H15", "O10–H15"], "free_energy_at_25_C_kJ_per_mol": {"ωB97M-V": 47.2, "PBE0-D3(BJ)": 39.6, "r²SCAN-D4": 27.4, "LC-ωPBE-D3(BJ)": 45.6, "CCSD(T)": 53.0, "ωB97M-V in C-PCM": 53.1}, "energy_without_thermal_terms_by_ωB97M-V_kJ_per_mol": -26.5, "centre": "Si2", "centre's_charge": 1.77, "centre's_neighbours": [{"atoms": "Si2–N5", "group": "N(Si)(Si), which leaves", "length_ang": 1.779, "bond_order": 0.63, "charge": -1.34, "hydrogen_bonds_accepted": 0}, {"atoms": "Si2–N1", "group": "NH₃", "length_ang": 2.063, "bond_order": 0.37, "charge": -0.75, "hydrogen_bonds_accepted": 0, "angle_from_the_leaving_atom": 88}, {"atoms": "Si2–N3", "group": "NH₂", "length_ang": 1.873, "bond_order": 0.56, "charge": -0.9, "hydrogen_bonds_accepted": 1, "angle_from_the_leaving_atom": 97}, {"atoms": "Si2–O4", "group": "OH", "length_ang": 1.641, "bond_order": 0.8, "charge": -0.98, "hydrogen_bonds_accepted": 0, "angle_from_the_leaving_atom": 117}, {"atoms": "Si2–O9", "group": "OH", "length_ang": 1.678, "bond_order": 0.71, "charge": -0.92, "hydrogen_bonds_accepted": 0, "angle_from_the_leaving_atom": 114}], "other_changing_bonds": [{"atoms": "N3–H15", "length_ang": 1.321, "bond_order": 0.41}, {"atoms": "O4–H16", "length_ang": 1.06, "bond_order": 0.59}, {"atoms": "O10–H15", "length_ang": 1.191, "bond_order": 0.45}, {"atoms": "O11–H16", "length_ang": 1.447, "bond_order": 0.26}]}], "net_reaction": {"about": "That bond's reaction with the neutral reagent, between separate molecules in the continuum with no explicit water, each at 1 mol/L but for water, which is pure. Against eight measured equilibria, ωB97M-V's net reactions are 28 kJ/mol (109%) too favourable for the four in which HF replaces a borate's OH, and 6 (47%) off on average for the rest.", "smiles": "N[Si](N)(O)N([SiH3])[SiH3] + O >> N[Si](N)(O)O + [SiH3]N[SiH3]", "free_energy_at_25_C_kJ_per_mol": {"ωB97M-V": -39.5, "PBE0-D3(BJ)": -36.3, "r²SCAN-D4": -42.3, "LC-ωPBE-D3(BJ)": -33.7, "CCSD(T)": -39.2, "ωB97M-V in C-PCM": -41.5}, "energy_without_thermal_terms_by_ωB97M-V_kJ_per_mol": -18.7}, "other_saddles_or_held_points": {"about": "These are the structures' own B3LYP-D4 energies, with no thermal terms, above the reactants' complex. None is on the paths above.", "list": [{"between": ["intermediate 4", "an adduct"], "is_a_saddle": true, "energy_kJ_per_mol": 23.3, "changing_bonds_ang": ["O–H 1.16", "O–H 1.27"]}, {"between": ["the products' complex", "intermediate 2"], "is_a_saddle": true, "energy_kJ_per_mol": 93.0, "changing_bonds_ang": ["Si–N 2.67", "N–H 1.81", "O–H 1.07", "O–H 1.42"]}]}, "starts_in_the_search": 8797, "series": ["Si–N(SiH₃)₂, with NH₂ or OH on the centre, in which what changes is the number of OH groups on the centre", "Si(NH₂)₂(OH)–N(SiH₃)₂ with each etchant"], "structures_ang": {"the separate cluster": ["N 1.987 1.061 -0.650", "Si 0.442 0.920 0.064", "N -0.591 1.899 -0.873", "O 0.625 1.279 1.675", "N -0.298 -0.651 0.162", "Si -0.706 -1.479 -1.315", "Si -0.677 -1.384 1.695", "H 2.804 0.683 -0.176", "H 2.095 1.005 -1.660", "H -1.601 1.843 -0.770", "H -0.300 2.818 -1.198", "H 1.101 2.090 1.905", "H -0.417 -2.929 -1.187", "H 0.102 -0.922 -2.426", "H -2.144 -1.333 -1.663", "H 0.535 -1.674 2.501", "H -1.361 -2.672 1.405", "H -1.596 -0.552 2.509"], "the reactants' complex": ["N 1.571 0.754 1.264", "Si 0.175 0.047 0.544", "N -0.089 -1.380 1.513", "O 0.213 -0.390 -0.998", "N -1.075 1.274 0.729", "Si -2.147 1.556 -0.603", "Si -1.174 2.148 2.223", "O 2.177 -2.047 -1.671", "O -1.459 -2.234 -1.899", "O 2.214 -2.984 1.000", "O 1.218 1.258 -2.811", "H 2.382 0.166 1.451", "H 1.872 1.679 0.966", "H -0.202 -1.235 2.517", "H -0.837 -1.996 1.193", "H 1.447 -1.400 -1.430", "H -2.847 0.319 -1.037", "H -1.465 2.130 -1.791", "H -3.180 2.534 -0.173", "H -0.908 1.248 3.374", "H -0.209 3.277 2.302", "H -2.537 2.718 2.380", "H 2.933 -1.492 -1.913", "H -0.846 -1.519 -1.552", "H -2.343 -1.844 -1.833", "H 2.332 -2.747 0.055", "H 1.416 -2.452 1.258", "H 0.557 1.953 -2.944", "H 0.813 0.658 -2.116"], "saddle 1": ["N -1.241 0.054 0.101", "Si 0.481 0.284 0.140", "N 1.108 1.673 -0.660", "O 1.349 -1.142 0.118", "N 0.763 0.716 1.842", "Si 0.458 2.344 2.347", "Si 1.309 -0.498 2.950", "O 0.135 -0.507 -2.161", "O -0.793 -2.904 -2.418", "O -1.579 1.157 -3.195", "O -1.819 -2.724 0.190", "H -1.705 0.190 -0.794", "H -1.755 0.555 0.824", "H 1.079 1.723 -1.674", "H -0.891 0.518 -2.798", "H 1.200 -1.576 -0.739", "H -0.781 2.876 1.724", "H 1.564 3.281 2.006", "H 0.289 2.389 3.822", "H 0.458 -1.716 2.919", "H 2.715 -0.923 2.719", "H 1.249 0.058 4.327", "H 1.967 2.087 -0.304", "H -1.466 -2.877 -3.114", "H -0.422 -1.949 -2.361", "H -1.626 -1.753 0.268", "H -1.480 1.973 -2.684", "H -1.516 -2.921 -0.726", "H 0.952 -0.390 -2.666"], "intermediate 1": ["N -1.106 -1.332 0.332", "Si -0.279 0.147 -0.191", "N 0.839 1.020 0.877", "O 1.163 -0.821 -0.727", "N -0.545 0.772 -1.843", "Si -2.131 1.296 -2.285", "Si 0.790 0.867 -2.931", "O -1.655 1.134 0.378", "O -1.054 -1.616 3.137", "O 1.386 -0.254 3.228", "O 2.573 -1.995 1.294", "H -2.121 -1.331 0.245", "H -0.747 -2.222 -0.007", "H 1.805 1.064 0.555", "H 1.151 0.272 2.392", "H 0.930 -1.554 -1.312", "H -2.190 1.337 -3.778", "H -2.512 2.663 -1.841", "H -3.197 0.349 -1.869", "H 0.412 1.772 -4.054", "H 1.181 -0.423 -3.565", "H 2.003 1.460 -2.311", "H 0.531 1.959 1.121", "H -1.069 -1.530 2.144", "H -0.228 -1.148 3.378", "H 2.067 -1.574 0.550", "H 1.798 0.379 3.835", "H 2.295 -1.480 2.077", "H -2.088 0.791 1.171"], "saddle 2": ["N -2.103 -0.653 -0.171", "Si -0.576 -1.063 0.546", "N 0.808 -1.433 -0.443", "O -1.051 -2.655 0.928", "N -0.056 1.271 0.004", "Si 0.121 1.655 -1.641", "Si -0.758 2.380 1.086", "O -0.175 -0.592 2.097", "O 3.065 -1.558 1.176", "O -2.057 -1.518 -2.856", "O 2.656 1.265 0.922", "H -2.352 0.328 -0.254", "H -2.900 -1.186 0.178", "H 0.730 -2.315 -0.948", "H 1.179 -0.726 -1.074", "H -0.405 -3.158 1.444", "H 0.504 3.080 -1.884", "H -1.094 1.424 -2.485", "H 1.193 0.830 -2.276", "H -2.230 2.196 1.292", "H -0.156 2.272 2.449", "H -0.589 3.807 0.670", "H -2.056 -1.201 -1.912", "H 2.231 -1.603 0.624", "H 2.793 -1.849 2.059", "H -1.690 -0.774 -3.356", "H 0.373 0.201 2.176", "H 2.875 0.321 1.064", "H 1.721 1.253 0.585"], "the products' complex": ["N 2.944 -0.444 0.980", "Si 1.527 0.395 0.413", "N 0.822 1.023 1.854", "O 1.863 1.800 -0.442", "N -1.885 0.694 -0.671", "Si -1.774 2.280 -1.325", "Si -3.158 -0.055 0.209", "O 0.681 -0.597 -0.516", "O 0.865 -0.345 -3.129", "O 1.768 -2.600 2.471", "O -0.376 -2.693 0.625", "H 3.609 0.091 1.541", "H 3.463 -0.976 0.281", "H 0.628 0.374 2.614", "H 0.055 1.687 1.766", "H 1.880 1.698 -1.405", "H -3.136 2.756 -1.679", "H -0.925 2.266 -2.546", "H -1.181 3.281 -0.394", "H -3.482 -1.404 -0.328", "H -2.835 -0.234 1.652", "H -4.366 0.802 0.106", "H -0.978 0.183 -0.641", "H 0.266 0.383 -3.352", "H 0.788 -0.439 -2.129", "H 2.240 -1.855 2.019", "H 0.991 -2.753 1.888", "H 0.024 -1.894 0.146", "H -0.319 -3.423 -0.009"], "saddle 3": ["N -1.137 -1.438 0.309", "Si -0.336 0.040 -0.202", "N 0.815 0.954 0.902", "O 1.123 -0.880 -0.708", "N -0.538 0.767 -1.807", "Si -2.083 1.432 -2.222", "Si 0.810 0.816 -2.890", "O -1.682 1.020 0.406", "O -0.952 -1.583 3.181", "O 1.348 -0.207 3.082", "O 2.634 -1.899 1.389", "H -2.156 -1.457 0.285", "H -0.770 -2.334 -0.006", "H 1.739 1.074 0.480", "H 1.049 0.417 1.978", "H 0.927 -1.636 -1.278", "H -2.109 1.593 -3.706", "H -2.369 2.783 -1.673", "H -3.216 0.530 -1.899", "H 0.470 1.747 -4.002", "H 1.145 -0.485 -3.530", "H 2.041 1.356 -2.258", "H 0.455 1.885 1.119", "H -1.053 -1.585 2.196", "H -0.113 -1.061 3.297", "H 2.131 -1.584 0.600", "H 1.732 0.429 3.703", "H 2.275 -1.326 2.115", "H -2.180 0.635 1.138"], "intermediate 2": ["N -0.071 -1.305 -1.298", "Si -0.022 -0.655 0.320", "N -2.151 -0.198 -0.102", "O -0.614 -1.557 1.610", "N 1.710 -1.037 0.678", "Si 2.136 -2.605 1.243", "Si 2.855 0.237 0.491", "O 0.139 0.974 0.521", "O -0.339 1.082 -2.944", "O -3.022 2.974 0.873", "O -1.159 2.659 -0.936", "H -0.931 -1.701 -1.671", "H 0.720 -1.886 -1.570", "H -2.584 0.311 0.672", "H -2.218 0.420 -0.915", "H -1.565 -1.720 1.648", "H 1.339 -3.662 0.565", "H 1.955 -2.797 2.710", "H 3.572 -2.882 0.963", "H 2.744 0.936 -0.816", "H 4.224 -0.355 0.543", "H 2.826 1.271 1.561", "H -2.746 -1.009 -0.296", "H -0.657 1.714 -2.233", "H -0.161 0.250 -2.445", "H -2.655 2.565 1.670", "H -2.294 2.864 0.171", "H -0.638 3.474 -0.968", "H -0.392 1.641 -0.046"], "saddle 4": ["N -1.384 -0.419 1.607", "Si -0.079 0.323 0.744", "N -1.592 1.476 -0.192", "O 0.446 1.868 1.217", "N 1.245 -0.613 1.616", "Si 2.382 -1.404 0.593", "Si 1.272 -0.766 3.326", "O 0.380 -0.155 -0.762", "O -1.460 -1.686 -2.066", "O 0.331 1.445 -2.594", "O -1.687 0.444 -3.918", "H -1.253 -1.319 2.058", "H -2.365 -0.251 1.408", "H -2.258 0.891 -0.702", "H -2.129 2.062 0.450", "H 1.289 1.824 1.689", "H 3.395 -2.059 1.480", "H 3.162 -0.499 -0.292", "H 1.834 -2.509 -0.239", "H 0.811 0.486 3.984", "H 2.643 -1.057 3.825", "H 0.397 -1.860 3.847", "H -1.162 2.095 -0.884", "H -0.781 -1.210 -1.520", "H -1.663 -1.027 -2.765", "H 1.165 1.398 -3.082", "H 0.390 0.606 -1.626", "H -2.434 1.038 -3.757", "H -0.897 0.875 -3.444"], "intermediate 3": ["N -1.241 -1.382 0.558", "Si -0.581 0.240 0.383", "N -2.383 0.591 -0.742", "O -1.250 1.466 1.354", "N 0.929 -0.051 1.396", "Si 0.931 -0.676 2.990", "Si 2.355 0.280 0.486", "O 0.237 0.691 -0.940", "O -0.668 -2.797 -1.848", "O 0.657 -0.662 -3.068", "O 0.026 3.128 -1.804", "H -2.250 -1.517 0.579", "H -0.809 -2.001 1.241", "H -2.425 -0.016 -1.563", "H -3.262 0.474 -0.231", "H -0.642 1.732 2.058", "H -0.194 -0.110 3.786", "H 2.194 -0.368 3.713", "H 0.758 -2.160 3.048", "H 2.631 -0.606 -0.676", "H 3.503 -0.005 1.417", "H 2.572 1.695 0.087", "H -2.367 1.552 -1.089", "H -0.173 -2.123 -2.368", "H -0.868 -2.320 -0.999", "H 1.612 -0.818 -3.096", "H 0.503 -0.123 -2.208", "H 0.102 3.702 -1.028", "H 0.103 2.184 -1.436"], "saddle 5": ["N -1.564 1.136 1.034", "Si -1.252 -0.148 -0.059", "N -3.080 -0.290 -0.630", "O -1.241 -1.671 0.586", "N 1.157 0.003 1.124", "Si 1.125 -0.107 2.805", "Si 2.093 1.059 0.205", "O -0.516 0.047 -1.448", "O 1.376 -2.544 0.230", "O 0.911 -1.874 -2.467", "O -0.413 2.419 -2.556", "H -2.338 1.770 0.846", "H -0.781 1.632 1.446", "H -3.177 -1.038 -1.325", "H -3.732 -0.510 0.132", "H -0.367 -2.123 0.542", "H 0.418 -1.342 3.259", "H 0.432 1.022 3.512", "H 2.479 -0.162 3.453", "H 2.536 0.471 -1.094", "H 3.364 1.487 0.887", "H 1.424 2.354 -0.152", "H -3.423 0.568 -1.076", "H 1.421 -1.586 0.562", "H 1.326 -2.444 -0.747", "H 1.698 -1.459 -2.849", "H 0.363 -1.105 -2.092", "H 0.209 2.922 -2.012", "H -0.449 1.513 -2.114"], "intermediate 4": ["N -1.272 -0.431 1.519", "Si 0.276 -0.151 0.116", "N 1.732 0.107 -1.341", "O 1.164 -1.265 0.849", "N -0.841 -0.735 -1.153", "Si -1.828 0.430 -1.950", "Si -0.862 -2.426 -1.483", "O 0.961 1.889 2.927", "O 0.231 1.431 0.405", "O 0.961 3.346 -1.160", "O 1.644 -0.845 3.335", "H -2.100 0.128 1.303", "H -1.571 -1.406 1.586", "H 1.995 -0.778 -1.780", "H 1.456 0.748 -2.088", "H 1.431 -1.047 2.346", "H -2.732 1.146 -1.009", "H -1.022 1.470 -2.647", "H -2.674 -0.245 -2.967", "H 0.467 -2.932 -1.921", "H -1.261 -3.231 -0.296", "H -1.836 -2.709 -2.569", "H 2.581 0.493 -0.921", "H 0.680 2.567 -0.561", "H -0.960 -0.150 2.452", "H 0.517 3.172 -2.002", "H 0.674 1.765 1.972", "H 0.971 -1.321 3.843", "H 1.218 0.981 3.197"], "saddle 6": ["N -2.113 -0.715 1.347", "Si -0.475 -0.040 0.288", "N 1.003 0.710 -0.586", "O 0.403 -0.825 1.430", "N -1.063 -0.995 -1.093", "Si -2.173 -0.263 -2.195", "Si -0.420 -2.587 -1.290", "O 2.948 2.066 2.147", "O -1.229 1.448 0.468", "O 1.075 3.049 0.301", "O 2.890 -0.512 1.467", "H -3.003 -0.454 0.915", "H -2.110 -1.734 1.435", "H 0.873 0.753 -1.598", "H 1.139 1.957 -0.170", "H 1.457 -0.711 1.442", "H -3.452 0.105 -1.530", "H -1.618 0.985 -2.786", "H -2.476 -1.208 -3.297", "H 1.067 -2.578 -1.326", "H -0.822 -3.489 -0.177", "H -0.919 -3.169 -2.560", "H 1.868 0.191 -0.422", "H -0.628 2.210 0.323", "H -2.121 -0.335 2.297", "H 1.360 3.669 -0.386", "H 2.320 2.482 1.512", "H 3.274 -1.096 2.136", "H 2.944 1.087 1.907"]}, "run_times": ["search by a learned potential (OrbMol-v2) plus a model of solvation (29 atoms): 996 s on 32 vCPUs (AMD EPYC).", "convergence of saddles, with the descents to their ends, by B3LYP-D4 in C-PCM water, in PySCF, 9 runs (29 atoms): 574 to 1,631 s each on 8 vCPUs (AMD EPYC, Intel Xeon).", "relaxation of the lowest candidates by B3LYP-D4 in C-PCM water, in PySCF, 7 runs (18 to 29 atoms): 172 to 1,000 s each on 8 vCPUs (AMD EPYC, Intel Xeon).", "vibrations by B3LYP-D4 in C-PCM water, in PySCF, 12 runs (29 atoms): 504 to 1,374 s each on 32 vCPUs (AMD EPYC, Intel Xeon).", "def2-TZVPD single points in PySCF, in four functionals in SMD water, and in ωB97M-V also in C-PCM and a vacuum, 18 runs (3 to 29 atoms): 18 to 1,177 s each on 4 vCPUs (AMD EPYC, Intel Xeon).", "search by a learned potential (OrbMol-v2) plus a model of solvation, 4 runs (11 to 18 atoms): 59 to 298 s each on 16 vCPUs (AMD EPYC, Intel Xeon).", "vibrations by B3LYP-D4 in C-PCM water, in PySCF (18 atoms): 368 s on 16 vCPUs (AMD EPYC).", "relaxation of the lowest candidates by B3LYP-D4 in C-PCM water, in PySCF, 4 runs (3 to 11 atoms): 17 to 113 s each on 4 vCPUs (AMD EPYC).", "vibrations by B3LYP-D4 in C-PCM water, in PySCF, 4 runs (3 to 11 atoms): 7 to 155 s each on 4 vCPUs (AMD EPYC).", "search by a learned potential (OrbMol-v2) plus a model of solvation, 2 runs (3 to 10 atoms): 10 to 133 s each on 4 vCPUs (AMD EPYC)."]}